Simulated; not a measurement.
{"formula": "V10Ga6C", "space_group": "P-31m", "property": "orbital make-up of the electronic states", "method": {"name": "r²SCAN, with Löwdin's projections of the states", "program": "our DFT code", "known_error": "In our tests on 61 crystals, our DFT code and VASP agreed within 0.05 eV on a centre and 1 point on a share nine times in ten, but another choice of orbitals often changes a share by 10 to 60% of itself, and typically moves a centre by 0.1 eV, or by 0.3 for an early metal's d and 0.7 for a metal's p."}, "notes": ["Our DFT code projects the states on free atoms' orbitals, made orthogonal by Löwdin's method, and our own script averages over energy, so counts and shares are approximate.", "A shell's centre is the mean energy of the middle 80% of its filled states, over all its element's atoms, and its marks are the means around their 10% and 90% points. Its count includes its share of the bonds, so a formally empty shell has one too.", "Energies are from the Fermi level, and states are counted down to −17 eV. A shell may have gaps between its marks, so its centre is a mean and needn't be a level. Weight in a distant band can pull a mark far out, and the centre too.", "Densities of states are of both spins, and are converged to about 5%, except beside narrow peaks and in dips. Those at the Fermi level are averaged over about 0.1 eV, so beside a steep edge they take in its tail.", "The rest of the states lies in shells that aren't named, such as most elements' outer s, or in no orbital, as between the atoms. Most metals' empty p shells aren't projected on, so their neighbours' counts and shares take in part of that weight.", "The remaining notes are on the crystal's structure and ground state.", "r²SCAN can give a metal moments that are too large, or that the real one lacks, and can choose the wrong order."], "values": {"filled_shells": {"V 3d": {"electrons_per_atom": 3.9, "centre_eV": -1.6, "lower_mark_eV": -4.4, "upper_mark_eV": -0.3}, "Ga 4s": {"electrons_per_atom": 1.1, "centre_eV": -6.9, "lower_mark_eV": -9.0, "upper_mark_eV": -3.3}, "Ga 4p": {"electrons_per_atom": 2.5, "centre_eV": -2.82, "lower_mark_eV": -6.6, "upper_mark_eV": -0.9}, "C 2p": {"electrons_per_atom": 3.3, "centre_eV": -4.08, "lower_mark_eV": -5.5, "upper_mark_eV": -2.5}}, "states_at_the_fermi_level_per_eV_per_atom": 0.63, "mean_states_per_eV_per_atom_in_ranges_from_the_fermi_level": {"−1.5 to 0 eV": 0.98, "−0.3 to 0 eV": 0.82, "0 to 0.3 eV": 0.44, "0 to 1.5 eV": 0.86}, "shares_at_the_fermi_level_percent": {"V 3d": 89, "Ga 4p": 7, "Ga 4s": 1, "the rest": 3}, "states_at_the_fermi_level_per_eV_per_atom_of_its_element": {"V 3d": 0.95, "Ga 4s": 0.012, "Ga 4p": 0.12, "C 2p": 0.034}}, "structure": {"cell": {"a": 7.316, "c": 4.872}, "sites": [["V", "2c", "1/3", "2/3", 0], ["V", "2d", "1/3", "2/3", 0.5], ["V", "6k", 0.2285, 0, 0.2505], ["Ga", "6k", 0.4024, 0, 0.7475], ["C", "1a", 0, 0, 0]], "relaxed_in": "r²SCAN", "starting_structure": "a calculated one from the Alexandria database"}, "ground_state": {"method": "r²SCAN", "program": "our DFT code", "energy_above_hull_meV_per_atom": 7, "magnetic_order": "ferrimagnetic"}, "notes_on_the_results": {"notes": ["Within 1.5 eV of the Fermi level the density of states, per eV and atom and averaged over about 0.1 eV, is highest (1.48) at +1.10 eV. Within 1.5 eV of the Fermi level it is lowest (0.41) at +0.20 eV."]}, "run_times": {"this_property": ["Our DFT code, r²SCAN single point with density of states (17 atoms, 252 k-points, 1,694-point k-mesh for the density of states, spin-polarised): 1.8 min on 16 vCPUs (AMD EPYC)."]}}